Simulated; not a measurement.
{"formula": "VOF", "space_group": "P2_1", "property": "magnetic ground state among collinear orders", "method": {"name": "r²SCAN+U (U = 1 eV on V)", "program": "dft", "known_error": "On oxides and halides with a U in our tests, it told rightly whether a magnet has a net moment or is an antiferromagnet in 158 of 184, missed measured ordered moments by 0.3 μB on average, and gave an order to 10 of 11 that really have none. Its competing phases and elements may have used any of our builds. Put on one zero, their energies agreed within 0.13 meV per atom in nine of ten, but about one magnetic run in fifty ended in another state."}, "notes": ["The moments are spins alone, and a site's is that within a sphere whose radius is about 0.4 of its atom's shortest bond.", "A label such as V1 counts that element's sites, in the structure's order.", "In our tests on oxides, the gap in r²SCAN with a U missed measured ones by 0.5 eV on average, and was about as often too wide as too narrow."], "caution": "Some of these results are doubtful; see the notes after them.", "values": {"magnetic_order": "ferromagnetic", "kind_of_order_is_decided_in_this_method": true, "net_moment_μB_per_formula_unit": 2.0, "magnetisation_T": 0.71, "site_moments_μB": {"V1": 1.51, "V2": 1.53, "V3": 1.53, "O1": -0.06, "O2": -0.05, "O3": -0.05}, "list_of_orders": [{"order": "parallel spins", "energy_meV_per_magnetic_atom": 0}, {"order": "spins opposed in all of the V2–V3 pairs at 3.09 Å, none of the V1–V2 pairs at 3.09 Å, none of the V1–V3 pairs at 3.10 Å, none of the V1–V1 pairs at 3.40 Å, none of the V2–V3 pairs at 3.80 Å, none of the V1–V2 pairs at 3.80 Å and all of the V3–V3 pairs at 3.81 Å", "energy_meV_per_magnetic_atom": 11.9}, {"order": "spins opposed in all of the V2–V3 pairs at 3.09 Å, none of the V1–V2 pairs at 3.09 Å, none of the V1–V3 pairs at 3.10 Å, none of the V1–V1 pairs at 3.40 Å, half of the V2–V3 pairs at 3.80 Å, all of the V1–V2 pairs at 3.80 Å and all of the V3–V3 pairs at 3.81 Å", "energy_meV_per_magnetic_atom": 14.5}]}, "structure": {"cell": {"a": 4.623, "b": 4.637, "c": 9.231, "beta": 90.21}, "sites": [["V", "2a", 0.211, 0, 0.0835], ["V", "2a", 0.2208, 0.9912, 0.7487], ["V", "2a", 0.2803, 0.0522, 0.4168], ["O", "2a", 0.0555, 0.1975, 0.9158], ["O", "2a", 0.0651, 0.2054, 0.2517], ["O", "2a", 0.435, 0.8427, 0.583], ["F", "2a", 0.0409, 0.2314, 0.5831], ["F", "2a", 0.4417, 0.7894, 0.9167], ["F", "2a", 0.4627, 0.8174, 0.2492]], "relaxed_in": "r²SCAN+U (U = 1 eV on V)", "starting_structure": "a calculated one from the Alexandria database"}, "ground_state": {"method": "r²SCAN+U", "program": "dft", "energy_above_hull_meV_per_atom": 6}, "notes_on_the_results": {"notes": ["By their coarse meshes of k-points, the list's energies can be several meV off.", "The crystal lies 6 meV per atom above another structure of this formula, one from our own calculations in space group Pmn2_1.", "This is the lowest state found from 35 collinear starts. The list's distances and energies, per V, are from rougher runs with fewer k-points, on the structure relaxed from parallel spins. With the two compared states relaxed and with the full k-points, the best other state of short period (spins opposed in all of the V2–V3 pairs at 3.09 Å, none of V1–V2 at 3.09 Å, all of V1–V3 at 3.10 Å, none of V1–V1 at 3.40 Å, all of V2–V3 at 3.80 Å, none of V1–V2 at 3.80 Å and none of V3–V3 at 3.81 Å) lies 23 meV per V higher. An order that turns over less often, as with two layers up and two down, or unevenly, as with one spin in four, lies closer to parallel spins, at +11.3 meV per V with the full k-points, but isn't counted as the best other state. At least one more order whose period is longer than the shortest in its direction lies closer too, and isn't counted either. The list leaves out further states, from +15.0 up.", "The electrons with a U may settle in several states, and this is the lowest that a search found in this cell."]}}